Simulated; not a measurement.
{"formula": "DyScSb", "space_group": "P4/nmm", "property": "magnetic ground state among collinear orders", "method": {"name": "r²SCAN+rVV10", "program": "our DFT code", "known_error": "On metals with no moment on V to Ni or in an f shell in our tests, it told rightly whether a magnet has a net moment or is an antiferromagnet in 4 of 7, gave moments to 7 of 18 that have no magnetic order, and made weak magnets' moments several times too large. Its competing phases and elements may have used one too. Put on one zero, their energies agreed within 0.13 meV per atom in nine of ten, but about one magnetic run in fifty ended in another state."}, "notes": ["The moments are spins alone, and a site's is that within a sphere whose radius is about 0.4 of its atom's shortest bond.", "The values with spin–orbit coupling rest on a further run, with no atom moved and the spins started along c. All the others leave it out. That run, and the one without it on the same k-points, are VASP's in r²SCAN, since our DFT code can't add it with our PAW files that hold 4f electrons in the core. VASP's hold them there too.", "The polarisation is averaged over about 0.1 eV.", "Dy is calculated as trivalent, with its 4f electrons held in the core, so their moment and levels are left out. Its PAW file is pslibrary's, regenerated with an added f projector that was set by agreement with VASP.", "The ground state's values with spin–orbit coupling are our DFT code's without it, plus the changes that VASP finds in r²SCAN, since our DFT code can't add it with our PAW files that hold 4f electrons in the core."], "caution": "Some of these results are doubtful; see the notes after them.", "values": {"magnetic_order_without_4f_moments": "ferromagnetic", "kind_of_order_is_decided_in_this_method": false, "net_moment_without_4f_moments_μB_per_formula_unit": 0.33, "magnetisation_without_4f_moments_T": 0.052, "site_moments_without_4f_moments_μB": {"Sc": 0.28}, "spin_polarisation_at_fermi_level_percent_without_4f_moments": 25, "with_spin_orbit": {"sizes_of_spin_moments_without_4f_moments_μB": {"Sc": 0.29}, "net_spin_moment_without_4f_moments_μB_per_formula_unit": 0.38}, "without_it_on_the_same_k_points": {"sizes_of_spin_moments_without_4f_moments_μB": {"Sc": 0.29}, "net_spin_moment_without_4f_moments_μB_per_formula_unit": 0.37}, "list_of_orders": [{"order": "parallel spins", "energy_meV_per_magnetic_atom": 0}, {"order": "spins opposed in none of the Sc–Sc pairs at 3.05 Å, none at 4.31 Å and all at 8.14 Å", "energy_meV_per_magnetic_atom": 0.8}, {"order": "spins opposed in 1/4 of the Sc–Sc pairs at 3.05 Å, half at 4.31 Å and none at 8.14 Å", "energy_meV_per_magnetic_atom": 7.9}, {"order": "spins opposed in half of the Sc–Sc pairs at 3.05 Å, half at 4.31 Å and none at 8.14 Å", "energy_meV_per_magnetic_atom": 13.9}]}, "structure": {"origin_choice": 2, "cell": {"a": 4.31, "c": 8.141}, "sites": [["Dy", "2c", 0.25, 0.25, 0.3498], ["Sc", "2a", 0.75, 0.25, 0], ["Sb", "2c", 0.25, 0.25, 0.7342]], "relaxed_in": "r²SCAN+rVV10", "starting_structure": "a calculated one from the Materials Project"}, "ground_state": {"method": "r²SCAN+rVV10", "program": "our DFT code", "energy_above_hull_meV_per_atom": 0}, "notes_on_the_results": {"notes": ["By their coarse meshes of k-points, the list's energies can be several meV off.", "Learned potentials relaxed some other structures of this formula and put them higher, and DFT didn't calculate them, so one may still be lower.", "The magnetic order is undecided, since the lowest states are too close to rank with confidence. One of them has opposed spins and no net moment, and the values are for another. DFT often gives a metal weak moments, outside its 4f shells, that the real one lacks, so this one's may not be real.", "This is the lowest state found from ten collinear starts. The list's distances and energies, per Sc, are from rougher runs with fewer k-points, on the structure relaxed from parallel spins. With the two compared states relaxed and with the full k-points, the best other state lies 0.8 meV per Sc higher. The list leaves out further states, from +14.0 up."]}}